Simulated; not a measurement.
{"formula": "GaSb", "space_group": "F-43m", "property": "a dopant's or impurity's charge states, levels and formation energy", "of": {"defect": "Bi on Ga's site"}, "series": ["Guests on Ga's site in GaSb (F-43m)", "Bi on Ga's site in different crystals"], "results": {"r²SCAN+rVV10": {"method": {"name": "r²SCAN+rVV10 supercell at one k-point, searched from several starting structures in PBEsol, corrected for its size, and set against HSE06's band edges, with the energies of the states that are stable or nearly so from a larger supercell of 128 atoms at four k-points", "program": "VASP 6.6.1 for the supercells and the alignment of the band edges, and our DFT code for the host's permittivities, gap in HSE06 and competing phases, with our own scripts for the search, the relaxations and the size correction", "known_error": "As it's run here, against 16 measured levels of s and p elements on a site (12 in Si or Ge), this method was 0.09 eV off on average, or 7% of the gap (34% at worst), where guessing mid-gap is 31% off. That passed our mark. It gave no value for 2 more. The tests of the method as it's run here weren't blind: the calculation, and our rules for which values count, were refined after results on those cases had been seen, though nothing was fitted to them. Formation energies were checked only for 8 interstitial 3d metals in Si, and were 0.43 eV (16%) from measured ones on average, and mostly too low.", "formation_energies": "They are VASP's, all lowered by 0.03 eV, which is our DFT code's difference from it on single points at a charge of +1, each with its own elements. That is because VASP's PAW files here are lighter."}, "values": {"host_band_gap_in_HSE06_eV": 0.88, "stable_charges": [2, 1, 0], "transition_levels": [{"charges": "+2/+1", "above_valence_band_eV": 0.04, "below_conduction_band_eV": 0.83}, {"charges": "+1/0", "above_valence_band_eV": 0.48, "below_conduction_band_eV": 0.4}], "formation_energy_with_fermi_level_at_valence_band_top_eV": {"+2": 1.06, "+1": 1.1, "0": 1.58, "-1": 2.88}, "formation_energy_with_fermi_level_in_mid_gap_eV": 1.54, "growth_for_these_energies": {"favours_the_defect": "most", "chemical_potentials_from_elements_at_0_K_eV": {"Bi": -0.03}, "in_equilibrium_with": ["solid BiSb from the Materials Project"]}, "unpaired_electrons": {"+2": 0, "+1": 1, "0": 0}}, "bader_charges": {"method": "Bader's partition of r²SCAN+rVV10's density in our DFT code, on VASP's structures and spins, in units of e. They are usually much smaller than formal charges.", "by_the_cell's_charge": {"+2": {"guest": 0.18, "atom_that_it_replaces": 0.37, "nearest_neighbours": [{"element": "Sb", "count": 4, "mean_charge": -0.22, "in_the_perfect_crystal": -0.37}]}, "+1": {"guest": 0.24, "atom_that_it_replaces": 0.37, "nearest_neighbours": [{"element": "Sb", "count": 4, "mean_charge": -0.31, "in_the_perfect_crystal": -0.37}]}, "0": {"guest": 0.32, "atom_that_it_replaces": 0.37, "nearest_neighbours": [{"element": "Sb", "count": 4, "mean_charge": -0.36, "in_the_perfect_crystal": -0.37}]}}}, "second_code": {"method": "Our DFT code repeated the stable states in r²SCAN+rVV10 as single points on VASP's structures and spins, with its own PAW files and its own energies of the elements. It then searched each for a lower electronic state, with the spin free and the atoms held. The structures, the band edges, any change in a larger supercell and any hydrogen-like estimate are taken from the first calculation, so those aren't checked.", "levels_above_valence_band": {"(+2/+1)": {"VASP_eV": 0.04, "dft_eV": 0.06, "difference_as_percent_of_the_gap": 1.3}, "(+1/0)": {"VASP_eV": 0.48, "dft_eV": 0.5, "difference_as_percent_of_the_gap": 2.7}}, "formation_energy_from_the_elements_in_mid_gap": {"VASP_eV": 1.96, "dft_eV": 1.93, "difference_as_percent": -1.6}, "search_by_charge": {"+2": "It found no state more than 0.05 eV lower.", "+1": "It found no state more than 0.05 eV lower.", "0": "It found no state more than 0.05 eV lower."}}, "g0w0": {"method": "Our DFT code ran G₀W₀ from r²SCAN, without spin–orbit coupling, on the host's own cell, with a k-mesh of 4×4×4, and on the defect's closed shells, with the supercell's 54 sites and one k-point. A closed shell's quasiparticle gives the level with the atoms held, and our own code corrects that for the cell's size, taking its charge as a point. VASP's energy of the relaxation that follows is added where an electron leaves, and subtracted where one arrives. A level that takes several electrons at once is the mean of its steps. These levels weren't converged in the cell's size or checked against measurements, and a d or f level can depend strongly on the functional from which G₀W₀ starts.", "host's_gap_eV": 0.86, "levels": {"(+2/+1)": {"r²SCAN+rVV10's_level_as_percent_of_HSE06's_gap": 5, "G₀W₀'s_level_above_its_valence_band_eV": 0.1, "as_percent_of_its_gap": 11, "steps": [{"from_charge": 2, "to_charge": 1, "G₀W₀'s_level_with_the_atoms_held_eV": 0.23, "r²SCAN+rVV10's_relaxation_energy_eV": 0.09, "change_in_a_larger_supercell_eV": -0.05}]}, "(+1/0)": {"r²SCAN+rVV10's_level_as_percent_of_HSE06's_gap": 55, "G₀W₀'s_level_above_its_valence_band_eV": 0.5, "as_percent_of_its_gap": 58, "steps": [{"from_charge": 0, "to_charge": 1, "G₀W₀'s_level_with_the_atoms_held_eV": 0.12, "change_in_a_larger_supercell_eV": -0.04}]}}}}, "HSE06": {"method": {"name": "HSE06 supercell at one k-point, with the atoms relaxed from where r²SCAN+rVV10 left them after a search in PBEsol, and also from where the other hybrid did, and corrected for its size, with r²SCAN+rVV10's changes of energy in a larger supercell of 128 atoms at four k-points", "program": "Our DFT code, after the semilocal runs in VASP 6.6.1, with our own scripts for the search, the relaxations and the size correction", "known_error": "As it's run here, against 18 measured levels of s and p elements on a site (13 in Si or Ge), this method was 0.08 eV off on average, or 9% of the gap (36% at worst), and mostly too high, where guessing mid-gap is 32% off. That passed our mark. The tests of the method as it's run here weren't blind: the calculation, and our rules for which values count, were refined after results on those cases had been seen, though nothing was fitted to them."}, "values": {"host_band_gap_eV": 0.88, "stable_charges": [2, 1, 0], "transition_levels": [{"charges": "+2/+1", "above_valence_band_eV": 0.08, "below_conduction_band_eV": 0.8}, {"charges": "+1/0", "above_valence_band_eV": 0.5, "below_conduction_band_eV": 0.38}], "capture_of_a_carrier": {"check_of_the_relaxation_energy": {"method": "r²SCAN+rVV10 in VASP, on its own structures, corrected for each cell's size", "in_128_atoms_with_four_k_points_eV": 0.07, "note": "If the defect's level is nearly degenerate, those four can hide a real Jahn–Teller distortion, and that cell's value may itself be too low."}, "doubt": "In r²SCAN+rVV10 a larger supercell with four k-points makes the relaxation energy 83% lower. If the defect's level is nearly degenerate, those four can hide a real Jahn–Teller distortion, and that cell's value may itself be too low. Neither cell's value is known to be right. This capture's own is the first cell's, so it and the distance, Huang–Rhys factor, barrier and emission that go with it can't be trusted. The zero-phonon line doesn't depend on it.", "charge_before": 0, "captures": "hole", "zero_phonon_line_eV": 0.5, "relaxation_energy_eV": 0.43, "mean_phonon_energy_meV": 9, "huang_rhys_factor": null, "classical_barrier_to_nonradiative_capture_eV": null, "emission_peak_if_radiative_eV": null, "emission_width_at_300_K_eV": null}}}, "DD-RSH-CAM": {"method": {"name": "DD-RSH-CAM supercell at one k-point, with the atoms relaxed from where r²SCAN+rVV10 left them after a search in PBEsol, and corrected for its size, with r²SCAN+rVV10's changes of energy in a larger supercell of 128 atoms at four k-points", "program": "Our DFT code, after the semilocal runs in VASP 6.6.1, with our own scripts for the search, the relaxations and the size correction", "known_error": "As it's run here, against 16 measured levels of s and p elements on a site (13 in Si or Ge), this method was 0.10 eV off on average, or 10% of the gap (42% at worst), and mostly too high, where guessing mid-gap is 31% off. That passed our mark. It gave no value for 2 more. The tests of the method as it's run here weren't blind: the calculation, and our rules for which values count, were refined after results on those cases had been seen, though nothing was fitted to them."}, "values": {"host_band_gap_eV": 1.01, "stable_charges": [2, 1, 0], "transition_levels": [{"charges": "+2/+1", "above_valence_band_eV": 0.08, "below_conduction_band_eV": 0.93}, {"charges": "+1/0", "below_conduction_band_eV": 0.6}]}}}, "formation_energy_from_the_elements_in_mid_gap": {"about": "The guest comes from its element at 0 K, and any atom that it replaces returns to its own, so no compound limits their chemical potentials. The Fermi level is in the middle of HSE06's gap, and each method has its own lowest charge there. The elements have r²SCAN's structures and magnetic orders in each method, but for weak moments and moves worth under 0.05 eV, and any change that r²SCAN found in a larger supercell is added in each. Unless it's noted otherwise, the r²SCAN and rev-vdW-DF2 values are VASP's, shifted by our DFT code's difference from it on single points in r²SCAN. The HSE06 value comes from the same code and supercells as its levels, with no dispersion forces. The rev-vdW-DF2 value comes from single points in VASP on r²SCAN's structures and spins, at each charge within 0.5 eV of the lowest in r²SCAN. HSE06's and rev-vdW-DF2's formation energies haven't been checked against measurements. The charge in mid-gap is +1 in r²SCAN+rVV10, +1 in HSE06, 0 in rev-vdW-DF2.", "r²SCAN+rVV10": {"program": "VASP, shifted towards our DFT code", "charge": 1, "energy_eV": 1.93}, "HSE06": {"program": "our DFT code", "charge": 1, "energy_eV": 2.11, "by_charge_with_fermi_level_at_valence_band_top_eV": {"+2": 1.59, "+1": 1.67, "0": 2.17}}, "rev-vdW-DF2": {"program": "VASP, shifted towards our DFT code", "charge": 0, "energy_eV": 1.73}, "agreement": {"on_the_sign": "they agree", "spread_eV": 0.38, "spread_as_percent_of_the_mean_size": 20}}, "explaining_quantities": {"about": "These are for the first supercell, and the charges that came out stable, except those whose energy is only an estimate. Each functional relaxes from the last one's structure, and stops once it's predicted to gain under 8 meV more (16 in r²SCAN, after its first step), so distances may be a few hundredths of an Å off its own minimum, or still the last one's. One k-point can split bonds that should be equal, by as much as 6% for a soft centre in a narrow gap, and so a splitting of that size doesn't show a real distortion. A guest's move off its site may be false too. Orbitals are Kohn–Sham ones at the supercell's one k-point, which misses the band edges, and count from that functional's own valence-band top with no correction for the cell's charge, so they aren't transition levels. The nearest atoms needn't all be bonded.", "host_band_edges_on_r²SCAN+rVV10's_structure_with_the_mean_potentials_aligned": {"r²SCAN+rVV10": {"valence_band_top_eV": 0.0, "conduction_band_bottom_eV": 0.5}, "HSE06": {"valence_band_top_eV": -0.2, "conduction_band_bottom_eV": 0.67}}, "host_static_permittivity_in_r²SCAN_principal_values": [16.3, 16.3, 16.3], "r²SCAN+rVV10": {"moments_and_shares": "within VASP's atomic spheres", "nearest_atoms_of_the_replaced_atom_Å": {"Sb": [2.64, 2.64, 2.64, 2.64]}, "by_charge": {"+2": {"no_atom_moved_in_this_functional": true, "nearest_atoms_Å": {"Sb": [2.9, 2.9, 2.92, 2.92]}, "guest_off_its_site_Å": 0.14, "largest_move_of_a_host_atom_Å": 0.37, "the_cell's_moment_μB": 0, "highest_filled_orbital": {"eV": -0.22, "percent_on_the_guest": 1}, "lowest_empty_orbital": {"eV": 0.21, "percent_on_the_guest": 17}}, "+1": {"no_atom_moved_in_this_functional": true, "nearest_atoms_Å": {"Sb": [2.92, 2.93, 2.93, 2.94]}, "guest_off_its_site_Å": 0.05, "largest_move_of_a_host_atom_Å": 0.33, "the_cell's_moment_μB": 1, "moment_on_the_guest_μB": 0.0, "highest_filled_orbital": {"eV": 0.12, "percent_on_the_guest": 17}, "lowest_empty_orbital": {"eV": 0.46, "percent_on_the_guest": 17}}, "0": {"nearest_atoms_Å": {"Sb": [2.97, 2.98, 2.99, 3.19]}, "guest_off_its_site_Å": 0.65, "largest_move_of_a_host_atom_Å": 1.2, "the_cell's_moment_μB": 0, "highest_filled_orbital": {"eV": 0.01, "percent_on_the_guest": 9}, "lowest_empty_orbital": {"eV": 1.19, "percent_on_the_guest": 8}}}}, "HSE06": {"moments_and_shares": "Hirshfeld's and Voronoi's, in our DFT code", "nearest_atoms_of_the_replaced_atom_Å": {"Sb": [2.64, 2.64, 2.64, 2.64]}, "by_charge": {"+2": {"nearest_atoms_Å": {"Sb": [2.87, 2.87, 2.89, 2.89]}, "guest_off_its_site_Å": 0.13, "largest_move_of_a_host_atom_Å": 0.33, "the_cell's_moment_μB": 0, "highest_filled_orbital": {"eV": -0.3, "percent_on_the_guest": 1}, "lowest_empty_orbital": {"eV": 0.59, "percent_on_the_guest": 11}}, "+1": {"nearest_atoms_Å": {"Sb": [2.89, 2.9, 2.9, 2.91]}, "guest_off_its_site_Å": 0.04, "largest_move_of_a_host_atom_Å": 0.28, "the_cell's_moment_μB": 1, "moment_on_the_guest_μB": 0.07, "highest_filled_orbital": {"eV": 0.23, "percent_on_the_guest": 11}, "lowest_empty_orbital": {"eV": 0.78, "percent_on_the_guest": 11}}, "0": {"nearest_atoms_Å": {"Sb": [2.93, 2.94, 2.94, 3.18]}, "guest_off_its_site_Å": 0.64, "largest_move_of_a_host_atom_Å": 1.16, "the_cell's_moment_μB": 0, "highest_filled_orbital": {"eV": 0.1, "percent_on_the_guest": 6}, "lowest_empty_orbital": {"eV": 1.57, "percent_on_the_guest": 9}}}}, "DD-RSH-CAM": {"moments_and_shares": "Hirshfeld's and Voronoi's, in our DFT code", "nearest_atoms_of_the_replaced_atom_Å": {"Sb": [2.64, 2.64, 2.64, 2.64]}, "by_charge": {"+2": {"nearest_atoms_Å": {"Sb": [2.86, 2.87, 2.89, 2.89]}, "guest_off_its_site_Å": 0.14, "largest_move_of_a_host_atom_Å": 0.33, "the_cell's_moment_μB": 0, "highest_filled_orbital": {"eV": -0.27, "percent_on_the_guest": 1}, "lowest_empty_orbital": {"eV": 0.58, "percent_on_the_guest": 11}}, "+1": {"nearest_atoms_Å": {"Sb": [2.89, 2.9, 2.9, 2.91]}, "guest_off_its_site_Å": 0.05, "largest_move_of_a_host_atom_Å": 0.29, "the_cell's_moment_μB": 1, "moment_on_the_guest_μB": 0.08, "highest_filled_orbital": {"eV": 0.25, "percent_on_the_guest": 11}, "lowest_empty_orbital": {"eV": 0.76, "percent_on_the_guest": 11}}, "0": {"nearest_atoms_Å": {"Sb": [2.95, 2.96, 2.96, 3.18]}, "guest_off_its_site_Å": 0.67, "largest_move_of_a_host_atom_Å": 1.2, "the_cell's_moment_μB": 0, "highest_filled_orbital": {"eV": 0.08, "percent_on_the_guest": 6}, "lowest_empty_orbital": {"eV": 1.54, "percent_on_the_guest": 11}}}}}, "structure": {"host": {"relaxed_in": "r²SCAN+rVV10", "relaxed_by": "our DFT code", "cell": {"a": 6.105}, "sites": [["Ga", "4a", 0, 0, 0], ["Sb", "4c", 0.25, 0.25, 0.25]], "starting_structure": "a calculated one from the Materials Project"}, "defect_in_r²SCAN+rVV10": {"supercell_vectors_Å": [[9.157, 0.0, -9.157], [0.0, 9.157, -9.157], [9.157, 9.157, 0.0]], "the_16_nearest_atoms_from_the_guest_by_charge_Å": {"+2": [["Sb", -1.64, -1.77, 1.61], ["Sb", 1.6, -1.77, -1.65], ["Sb", 1.73, 1.57, 1.75], ["Sb", -1.75, 1.55, -1.75], ["Ga", 3.1, 2.99, -0.03], ["Ga", 0.02, 2.97, -3.12], ["Ga", -0.06, 2.98, 3.12], ["Ga", -3.13, 2.97, 0.01], ["Ga", 3.06, -0.09, -3.09], ["Ga", -3.09, -0.09, 3.07], ["Ga", 3.1, -0.23, 3.12], ["Ga", 3.05, -3.21, 0.05], ["Ga", -3.13, -0.24, -3.13], ["Ga", 0.05, -3.21, 3.06], ["Ga", -3.09, -3.21, -0.08], ["Ga", -0.1, -3.21, -3.09]], "+1": [["Sb", -1.7, 1.65, -1.7], ["Sb", -1.68, -1.7, 1.68], ["Sb", 1.68, -1.71, -1.69], ["Sb", 1.71, 1.67, 1.71], ["Ga", 0.03, 3.04, -3.1], ["Ga", -3.11, 3.04, 0.03], ["Ga", 3.1, 3.06, -0.03], ["Ga", -0.04, 3.05, 3.1], ["Ga", 3.08, -0.1, 3.09], ["Ga", -3.09, -0.11, -3.09], ["Ga", 3.09, -0.02, -3.1], ["Ga", -3.1, -0.02, 3.09], ["Ga", -3.08, -3.13, -0.04], ["Ga", 0.02, -3.13, 3.07], ["Ga", 3.07, -3.13, 0.02], ["Ga", -0.04, -3.13, -3.08]], "0": [["Sb", -1.98, -1.86, 1.21], ["Sb", 1.2, -1.87, -1.98], ["Sb", -1.92, 1.26, -1.91], ["Sb", 1.79, 1.94, 1.79], ["Ga", 2.69, -0.36, 2.7], ["Ga", -0.51, 2.78, 2.72], ["Ga", 2.73, 2.79, -0.51], ["Ga", -0.42, -3.39, 2.68], ["Ga", 2.68, -3.39, -0.42], ["Ga", 2.66, -0.34, -3.51], ["Ga", -3.52, -0.34, 2.67], ["Ga", -0.39, 2.75, -3.46], ["Ga", -3.47, 2.75, -0.39], ["Sb", 4.17, -1.84, 1.1], ["Sb", 1.1, -1.84, 4.18], ["Sb", 4.18, 1.19, -1.99]]}}}, "notes": {"on all the methods": ["Charges from +2 to −2 were calculated, in a supercell of 54 atoms whose images lie 12.9 Å apart. There, at one mean-value k-point, away from Γ, VASP relaxed 64 defect structures with PBEsol, and then, with r²SCAN+rVV10, the best at each charge that the defect held. A relaxation stops, often at its first step in the second functional, once it is predicted to gain under 4 meV more in the first or 8 meV in the second (16 after its first step), and that gain is counted. One that runs out of steps may have up to 50 meV left. The size correction (after Kumagai and Oba) uses a static permittivity of 16.3. Across a direct gap of only 0.53 eV that permittivity may be too large, and so the correction too small. Of the structures in PBEsol, 32 began from random distortions, at charges of +2, +1, 0 and −1, and three of these came to no usable end. Where PBEsol left other forms near the best there, the lowest few were relaxed in r²SCAN+rVV10 too. Last, ten in PBEsol began from the best structure of a nearby charge. That stage found no clearly lower state that is counted. Since the first supercell's size can decide between close structures, one more of them, at a charge of 0, was relaxed in r²SCAN+rVV10 in a larger one too. No clearly lower state came of that.", "Spin–orbit coupling is left out, and could move a level in the 6p shell of Bi by half an eV or more, though hardly one in its 6s shell. That near the valence-band top, and at so high a charge, (+2/+1) may not lie in the gap at all, given the error of the correction for the cell's size.", "Only the nearest neighbours are listed, so longer bonds may be left out.", "Every value leaves out spin–orbit coupling, which in r²SCAN+rVV10 narrows the host's gap by 0.22 eV (42%).", "The host was relaxed with its symmetry kept. On a coarser k-mesh that both codes took, VASP's gap with the supercell's PAW files differs from our DFT code's in HSE06 by +0.007 eV (+0.8%), and in DD-RSH-CAM by +0.060 eV (+5.9%). The conduction-band bottom is set by our DFT code's gap, so depths below it from VASP's cells would change by as much against VASP's own.", "DD-RSH-CAM's share of exact exchange comes from the electronic permittivity in r²SCAN, and wasn't made self-consistent. Fitted to the screening in the random-phase approximation on r²SCAN's bands, its inverse range is 1.16 Å⁻¹.", "The search can still miss a lower structure. In 91 settled defects of a random sample, twelve further random starting structures at each charge that they held lowered the least energy at some Fermi level by over 0.1 eV in 11, in r²SCAN's first supercell. The median of those falls was 0.4 eV (17% of the gap), and the largest 1.9 eV. Counting unstable charges too, 27 of 424 states fell by over 0.1 eV. This record's values include no such further random structures.", "To scale any error here, 0.1 eV is 11% of this crystal's gap in HSE06. The tests and other runs of ours that the methods' notes cite mostly used earlier builds of the programs."], "on r²SCAN+rVV10": ["Aligned by the mean electrostatic potential, HSE06's valence-band top lies 0.20 eV below r²SCAN+rVV10's, and its conduction-band bottom 0.18 eV above r²SCAN+rVV10's, whose gap is 0.50 eV with the supercell's settings. Unless it is said below, a deep level stays put while those edges move, so its depth changes by that edge's shift.", "With r²SCAN+rVV10, VASP also relaxed the states that are stable or nearly so in a larger supercell, of 128 atoms whose images lie 17.3 Å apart, and corrected them likewise. That changed their energies by +0.02 eV at +2, −0.02 eV at +1 and −0.06 eV at 0. In that cell they and the perfect crystal were last relaxed with four k-points in place of one, which by itself changed their energies by up to 0.03 eV. The results include those changes, while the structures and the relaxation that follows a capture are the first cell's. Any other charge takes the change of the nearest one that was repeated. Counting from the valence-band top, the first cell alone gave (+2/+1) at 0.09 eV; (+1/0) at 0.52 eV.", "No negative state was found to be stable in the gap (though the crossing (0/−1) lies only 0.41 eV inside the conduction band).", "At a charge of +2, it has 4 Sb at 2.91 Å, where Ga had 4 Sb at 2.64 Å. At a charge of +1, with one unpaired electron and 79% of the atoms' spin on four Sb, it has 4 Sb at 2.93 Å, where Ga had 4 Sb at 2.64 Å. At a charge of 0, it has 4 Sb at 2.97 to 3.19 Å, where Ga had 4 Sb at 2.64 Å, and lies 0.7 Å off the site, and one Sb atom has moved 1.2 Å away from the defect's site.", "At a charge of −2 it or the atoms near it can rearrange, but the best such structure that was found misses being stable by 0.75 eV where it comes nearest: it has 2 Ga at 2.92 to 3.35 Å and 4 Sb at 2.92 to 3.28 Å, where Ga had 4 Sb at 2.64 Å, and lies 1.3 Å off the site, and one Sb atom has moved 1.5 Å away from the defect's site, and two Sb have formed a bond of 3.19 Å.", "At a charge of 0 the defect can capture a hole from the valence-band top, which frees 0.48 eV. The atoms then move, by 13.7 amu^½ Å in mass-weighted distance, and give 0.42 eV to phonons. Any error in HSE06's gap passes into these energies. With the atoms held, the captured hole's level lies near its band as the supercell's own run has that, which needn't be at the edge from which these energies count. So it may be mixed with that band's states, which would weaken the forces, and the phonons' energy, the Huang–Rhys factor and any emission's width aren't settled. In our tests of an earlier version of this method in GaN, emission peaks were 0.15 to 0.9 eV too low, or 4 to 26% of its gap. In r²SCAN+rVV10 a larger supercell with four k-points makes the relaxation energy 83% lower. If the defect's level is nearly degenerate, those four can hide a real Jahn–Teller distortion, and that cell's value may itself be too low. Neither cell's value is known to be right. This capture's own is the first cell's, so it and the distance, Huang–Rhys factor, barrier and emission that go with it can't be trusted. The zero-phonon line doesn't depend on it.", "These further numbers aren't settled. At a charge of +1 the search for a trapped electron found one that is bound by 0.73 eV, but only 17% of it lies on its leading atom. The distortion that traps the electron costs 0.11 eV, so that its light would peak at 0.04 eV.", "The level (+2/+1) lies inside r²SCAN's own valence band, and would leave the gap if it moved with that edge to HSE06's.", "The chemical potentials rest on energies at 0 K in r²SCAN+rVV10, by our DFT code, of the elements, the host and any competing phases, each relaxed within its symmetry and searched for lower magnetic states in small cells. Those phases were picked from lists of known and predicted crystals by earlier calculations and learned potentials' estimates, so one may have been missed. Unmeasured cells that seem to be only the host with a little of the guest weren't counted.", "The formation energy depends only on the difference between the two chemical potentials, and other pairs may give the same.", "The potentials depend on a compound of which our lists have no measured structure. If it isn't really so stable, the defect would usually cost less."], "on HSE06": ["Our DFT code then relaxed the perfect cell and six of the defect's structures in HSE06, on the same lattice but without dispersion forces. The perfect cell's atoms hardly moved. The valence-band top is the perfect cell's highest level, moved by HSE06's step from its k-point to the true top, and the gap of 0.9 eV is HSE06's by our DFT code.", "At each structure's end our DFT code searched for a lower electronic state, with the net spin free. The atoms were held in that search, so it can miss a state that is lower only once they have moved. For the states that count it found none more than 0.03 eV lower.", "At a charge of −2 the defect was also relaxed from the structure and spin that it has in DD-RSH-CAM, which gave no clearly lower state that it holds tightly.", "With r²SCAN+rVV10, VASP also relaxed the states that are stable or nearly so in a larger supercell, of 128 atoms whose images lie 17.3 Å apart, and corrected them likewise. That changed their energies by +0.02 eV at +2, −0.02 eV at +1 and −0.06 eV at 0. In that cell they and the perfect crystal were last relaxed with four k-points in place of one, which by itself changed their energies by up to 0.03 eV. HSE06 wasn't run in that cell, and its energies at those charges are given the same changes. Any other charge takes the change of the nearest one that was repeated.", "As the Fermi level rises through the gap, the defect's charge goes from +2 to +1, then 0. (+2/+1) lies 0.08 eV above the valence-band top and 0.80 eV below the conduction-band bottom. (+1/0) lies 0.50 eV above the valence-band top and 0.38 eV below the conduction-band bottom. No negative state was found to be stable in the gap (though the crossing (0/−1) lies only 0.45 eV inside the conduction band).", "Counting from the valence-band top, the study from r²SCAN+rVV10's energies, in the same gap, has (+2/+1) at 0.04 eV; (+1/0) at 0.48 eV.", "At a charge of +2, it has 4 Sb at 2.88 Å, where Ga had 4 Sb at 2.64 Å. At a charge of +1, with one unpaired electron and 68% of the atoms' spin on four Sb and one Bi, it has 4 Sb at 2.90 Å, where Ga had 4 Sb at 2.64 Å. At a charge of 0, it has 4 Sb at 2.93 to 3.18 Å, where Ga had 4 Sb at 2.64 Å, and lies 0.6 Å off the site, and one Sb atom has moved 1.2 Å away from the defect's site.", "At a charge of −2 it can rearrange, but the best such structure that was found misses being stable by 0.72 eV where it comes nearest: it has 1 Ga at 2.87 Å and 4 Sb at 2.90 to 3.31 Å, where Ga had 4 Sb at 2.64 Å, and lies 1.2 Å off the site, and one Sb atom has moved 1.4 Å away from the defect's site, and two Sb have formed a bond of 3.24 Å.", "The defect's own relaxation in HSE06 gained 0.01 eV at +2, 0.01 eV at +1, 0.01 eV at 0, 0.01 eV at −1 and 0.07 eV at −2.", "At a charge of 0 the defect can capture a hole from the valence-band top, which frees 0.50 eV. The atoms then move, by 13.7 amu^½ Å in mass-weighted distance, and give 0.43 eV to phonons. By the forces that set off that motion, the phonons' mean energy is 9 meV. Any error in HSE06's gap passes into these energies. This hybrid's light, as it's calculated here, wasn't checked against measurement. In r²SCAN+rVV10 a larger supercell with four k-points makes the relaxation energy 83% lower. If the defect's level is nearly degenerate, those four can hide a real Jahn–Teller distortion, and that cell's value may itself be too low. Neither cell's value is known to be right. This capture's own is the first cell's, so it and the distance, Huang–Rhys factor, barrier and emission that go with it can't be trusted. The zero-phonon line doesn't depend on it."], "on DD-RSH-CAM": ["Our DFT code then relaxed the perfect cell and five of the defect's structures in DD-RSH-CAM, on the same lattice but without dispersion forces. The perfect cell's atoms hardly moved. The valence-band top is the perfect cell's highest level, moved by DD-RSH-CAM's step from its k-point to the true top, and the gap of 1.0 eV is DD-RSH-CAM's by our DFT code. DD-RSH-CAM's share of exact exchange falls from 100% at short range to 7% at long range, which is the inverse of the crystal's electronic permittivity, and is half way between at 0.4 Å.", "At each structure's end our DFT code searched for a lower electronic state, with the net spin free. The atoms were held in that search, so it can miss a state that is lower only once they have moved. For the states that count it found none more than 0.03 eV lower.", "With r²SCAN+rVV10, VASP also relaxed the states that are stable or nearly so in a larger supercell, of 128 atoms whose images lie 17.3 Å apart, and corrected them likewise. That changed their energies by +0.02 eV at +2, −0.02 eV at +1 and −0.06 eV at 0. In that cell they and the perfect crystal were last relaxed with four k-points in place of one, which by itself changed their energies by up to 0.03 eV. DD-RSH-CAM wasn't run in that cell, and its energies at those charges are given the same changes. Any other charge takes the change of the nearest one that was repeated.", "As the Fermi level rises through the gap, the defect's charge goes from +2 to +1, then 0. (+2/+1) lies 0.08 eV above the valence-band top and 0.93 eV below the conduction-band bottom. (+1/0) lies 0.42 eV above the valence-band top and 0.60 eV below the conduction-band bottom. No negative state was found to be stable in the gap (though the crossing (0/−1) lies only 0.25 eV inside the conduction band).", "Counting from the valence-band top, the study from r²SCAN+rVV10's energies, in HSE06's gap of 0.9 eV, has (+2/+1) at 0.04 eV; (+1/0) at 0.48 eV. That puts (+2/+1) 0.83 eV and (+1/0) 0.40 eV below HSE06's conduction-band bottom.", "At a charge of +2, it has 4 Sb at 2.88 Å, where Ga had 4 Sb at 2.64 Å. At a charge of +1, with one unpaired electron and 68% of the atoms' spin on four Sb and one Bi, it has 4 Sb at 2.90 Å, where Ga had 4 Sb at 2.64 Å. At a charge of 0, it has 4 Sb at 2.95 to 3.18 Å, where Ga had 4 Sb at 2.64 Å, and lies 0.7 Å off the site, and one Sb atom has moved 1.2 Å away from the defect's site.", "At a charge of −2 it can rearrange, but the best such structure that was found misses being stable by 0.31 eV where it comes nearest: it has 2 Ga at 2.90 to 3.41 Å and 4 Sb at 2.90 to 3.24 Å, where Ga had 4 Sb at 2.64 Å, and lies 1.3 Å off the site, and one Sb atom has moved 1.5 Å away from the defect's site, and two Sb have formed a bond of 3.19 Å.", "The defect's own relaxation in DD-RSH-CAM gained 0.01 eV at +2, 0.01 eV at +1, 0.01 eV at 0, 0.02 eV at −1 and 0.04 eV at −2.", "At a charge of +1 the defect can capture an electron from the conduction-band bottom, which frees 0.60 eV. The atoms then move, by 14.2 amu^½ Å in mass-weighted distance, and give 0.15 eV to phonons, so the emission peaks at 0.45 eV. By the forces that set off that motion, the phonons' mean energy is 16 meV. That makes the band 0.12 eV wide at half its height in the cold, and 0.21 eV at 300 K. The two states' parabolas cross 0.34 eV up, which is the classical barrier to capture without light. Any error in DD-RSH-CAM's gap passes into these energies. Stiff modes rule the phonons' mean energy, and far softer ones the atoms' motion, so that Huang–Rhys factor can't be trusted. This hybrid's light, as it's calculated here, wasn't checked against measurement."]}, "run_times": ["HSE06 single point, with a search for lower states, in our DFT code, 2 runs (54 atoms): 175 to 455 s each on 8 vCPUs (AMD EPYC, Intel Xeon).", "HSE06 relaxation, with a search for lower states, in our DFT code, 7 runs (54 atoms): 77 to 1,027 s each on 8 vCPUs (AMD EPYC, Intel Xeon).", "HSE06 band edges of the host in our DFT code (2 atoms): 7 s on 16 vCPUs (AMD EPYC).", "DD-RSH-CAM single point, with a search for lower states, in our DFT code, 2 runs (54 atoms): 124 to 216 s each on 8 vCPUs (AMD EPYC).", "DD-RSH-CAM relaxation, with a search for lower states, in our DFT code, 7 runs (54 atoms): 134 to 1,831 s each on 8 vCPUs (AMD EPYC, Intel Xeon).", "DD-RSH-CAM band edges of the host in our DFT code (2 atoms): 6 s on 16 vCPUs (AMD EPYC).", "HSE06 single point of a reference in our DFT code, 2 runs (2 to 4 atoms): 16 to 23 s each on 8 vCPUs (AMD EPYC).", "r²SCAN+rVV10 single point, with a search for lower states, in our DFT code, 4 runs (54 atoms): 44 to 207 s each on 8 vCPUs (AMD EPYC, Intel Xeon).", "r²SCAN+rVV10 single point of a reference in our DFT code, 2 runs (2 to 4 atoms): 6 to 13 s each on 8 vCPUs (AMD EPYC, Intel Xeon).", "G₀W₀ of the host in our DFT code (2 atoms): 26 s on 16 vCPUs (Intel Xeon).", "G₀W₀ of a doped supercell in our DFT code, 2 runs (54 atoms): 83 to 99 s each on 16 vCPUs (AMD EPYC)."]}